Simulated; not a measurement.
{"formula": "MgPd4Au", "space_group": "Cmmm", "property": "Mössbauer parameters", "of": {"nucleus": "197Au"}, "method": {"name": "r²SCAN", "program": "dft", "known_error": "Those of linear gold(I) were 11 to 38% too small, and those of square-planar gold(III) up to 1.9 mm/s off, most of all where the measured one is near zero."}, "notes": ["Spin–orbit coupling is left out, which can move the gradients at and beside Au. In our tests it moved some heavy elements' by next to nothing, and Bi's in Bi₂Se₃ by over half."], "values": {"sites": {"Au": {"isomer_shift_mm_per_s": null, "quadrupole_splitting_mm_per_s": -1.39, "Vzz_1e21_V_per_m2": -13.0, "asymmetry": 0.2, "Vzz_axis": "along b"}}}, "structure": {"cell": {"a": 3.968, "b": 11.774, "c": 3.974}, "sites": [["Mg", "2a", 0, 0, 0], ["Pd", "4i", 0, 0.3331, 0], ["Pd", "4j", 0, 0.1677, 0.5], ["Au", "2c", 0.5, 0, 0.5]], "relaxed_in": "r²SCAN", "starting_structure": "a calculated one from the Alexandria database"}, "ground_state": {"method": "r²SCAN", "program": "dft", "energy_above_hull_meV_per_atom": 1, "magnetic_order": "none"}, "notes_on_the_results": {"notes": ["The parameters are for atoms at rest. Velocities are for the γ ray of 77.3 keV. The splitting has the sign of eQVzz, for the ground level's tabulated quadrupole moment Q of +547 mb (Stone, IAEA, INDC(NDS)-0833, 2021).", "At Au the isomer shift comes out as +2.34 mm/s.", "By Löwdin's projections in the DFT code, Au's d orbitals hold 9.76 electrons, and dxy + dx²−y² − (dxz + dyz)/2 − dz² is +0.02, with z along the axis of Vzz. These counts move charge from anions to cations, so they compare only between sites with like neighbours, and to about 0.03 electron. A positive imbalance makes Vzz more positive, but uneven p orbitals, which aren't counted, often outweigh it.", "The isomer shift is against a source in Pt, from the density at the nucleus by a straight line that is fitted to the measured shifts of 12 sites. It misses those by nearly a fifth of their range, so the shift isn't given as a value."]}, "run_times": {"this_property": ["r²SCAN single point with electric field gradients (6 atoms, 4,200 k-points): 2.0 min on 4 vCPUs (Intel Xeon).", "r²SCAN single point with electric field gradients on a coarser k-mesh as a check (6 atoms, 2,112 k-points): 66 s on 4 vCPUs (Intel Xeon).", "r²SCAN single point (6 atoms, 972 k-points): 26 s on 4 vCPUs (AMD EPYC).", "Together these used 14 vCPU-minutes."]}}